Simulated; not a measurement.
{"formula": "La4Ru2Ag3", "space_group": "C2/c", "property": "orbital make-up of the electronic states", "method": {"name": "r²SCAN, with Löwdin's projections of the states", "program": "our DFT code", "known_error": "In our tests on 61 crystals, our DFT code and VASP agreed within 0.05 eV on a centre and 1 point on a share nine times in ten, but another choice of orbitals often changes a share by 10 to 60% of itself, and typically moves a centre by 0.1 eV, or by 0.3 for an early metal's d and 0.7 for a metal's p."}, "notes": ["Our DFT code projects the states on free atoms' orbitals, made orthogonal by Löwdin's method, and our own script averages over energy, so counts and shares are approximate.", "A shell's centre is the mean energy of the middle 80% of its filled states, over all its element's atoms, and its marks are the means around their 10% and 90% points. Its count includes its share of the bonds, so a formally empty shell has one too.", "Energies are from the Fermi level, and states are counted down to −12 eV, or −17 for La 5d. A shell may have gaps between its marks, so its centre is a mean and needn't be a level. Weight in a distant band can pull a mark far out, and the centre too.", "Densities of states are of both spins, and are converged to about 5%, except beside narrow peaks and in dips. Those at the Fermi level are averaged over about 0.1 eV, so beside a steep edge they take in its tail.", "The rest of the states lies in shells that aren't named, such as most elements' outer s, or in no orbital, as between the atoms. Most metals' empty p shells aren't projected on, so their neighbours' counts and shares take in part of that weight.", "The d shell of La is wide enough to take in part of the neighbours' states, so its weight in the filled states and at the Fermi level can be too high.", "The f shell of La is empty in the free atom, so its count is mixed in from other states, and its weight in the filled states and at the Fermi level depends much on the projection."], "caution": "The crystal's structure or ground state is in some doubt; see the notes after the results.", "values": {"filled_shells": {"La 5d": {"electrons_per_atom": 2.1, "centre_eV": -2.04, "lower_mark_eV": -4.2, "upper_mark_eV": -0.3}, "La 4f": {"electrons_per_atom": 0.2, "centre_eV": -1.86, "lower_mark_eV": -3.6, "upper_mark_eV": -0.4}, "Ru 4d": {"electrons_per_atom": 7.4, "centre_eV": -2.28, "lower_mark_eV": -3.3, "upper_mark_eV": -1.0}, "Ag 4d": {"electrons_per_atom": 9.8, "centre_eV": -4.98, "lower_mark_eV": -5.6, "upper_mark_eV": -4.3}}, "states_at_the_fermi_level_per_eV_per_atom": 0.78, "mean_states_per_eV_per_atom_in_ranges_from_the_fermi_level": {"−1.5 to 0 eV": 0.66, "−0.3 to 0 eV": 0.62, "0 to 0.3 eV": 0.72, "0 to 1.5 eV": 0.86}, "shares_at_the_fermi_level_percent": {"La 5d": 56, "Ru 4d": 13, "La 4f": 5, "Ag 4d": 2, "the rest": 24}, "states_at_the_fermi_level_per_eV_per_atom_of_its_element": {"La 5d": 0.99, "La 4f": 0.09, "Ru 4d": 0.44, "Ag 4d": 0.046}}, "structure": {"cell": {"a": 15.062, "b": 8.817, "c": 7.198, "beta": 97.29}, "sites": [["La", "8f", 0.1011, 0.1734, 0.1285], ["La", "8f", 0.1914, 0.4429, 0.5075], ["Ru", "8f", 0.252, 0.2133, 0.8165], ["Ag", "4e", 0, 0.5287, 0.25], ["Ag", "8f", 0.0779, 0.1805, 0.6631]], "relaxed_in": "r²SCAN", "starting_structure": "a calculated one from the Alexandria database"}, "ground_state": {"method": "r²SCAN", "program": "our DFT code", "energy_above_hull_meV_per_atom": 85, "magnetic_order": "none"}, "notes_on_the_results": {"notes": ["Within 1.5 eV of the Fermi level the density of states, per eV and atom and averaged over about 0.1 eV, is highest (1.09) at the upper end of that range. Within 1.5 eV of the Fermi level it is lowest (0.40) at −0.35 eV.", "The remaining notes are on the crystal's structure and ground state.", "Started from a learned potential's guess instead, DFT relaxes the crystal into another form, with space group C2/c and 25.18 Å³ per atom, which is 35 meV per atom lower, and which the energy above the hull doesn't count."]}, "run_times": {"this_property": ["Our DFT code, r²SCAN single point with density of states (18 atoms, 5×5×5 k-mesh, 9×9×9 k-mesh for the density of states): 3.2 min on 16 vCPUs (Intel Xeon)."]}}